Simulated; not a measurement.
{"material": "amorphous AlGaO₃ on Ge", "family": "amorphous insulators on silicon, germanium and other cubic channels", "design": {"channel": "Ge", "host": "Al", "guest": "Ga", "share": 0.5, "nitrogen": 0}, "what": "one cell of amorphous AlGaO₃", "formula": "Al25Ga25O75", "method": "Quenched from the melt with the learned potential PET-MAD, which also gave the vibrations, and relaxed with its cell in r²SCAN (our DFT code). The gap with vibrations is from one snapshot, so its difference from the gap at rest is noisy. A gap is at Γ. It passes over one filled level for every 20 anions, and up to as many empty ones that are spread over fewer than ten atoms. The optical permittivity is from r²SCAN in VASP.", "check_against_measurements": {"summary": "This method failed its check, against internal photoemission from one group on 12 channels and photoemission from seven groups on silicon. Between channels, a change in the insulator's conduction edge over the channel's valence edge was 0.68 eV off (root mean square), where 0.5 was allowed and predicting no change gives 0.70. A change of insulator was 0.69 eV off for electrons, against 0.64, and 0.87 for holes, against 0.92. Without silica, both were about twice as far off as predicting no change. Against internal photoemission, the conduction edges of insulators other than silica lay 0.5 eV too low on silicon, on average, and 0.5 eV too high on germanium. Barriers for holes were 0.7 eV too high on average, and Al₂O₃'s and HfO₂'s on silicon 0.9 to 2.3 eV too high. Nine of the alloy channels weren't compared, SiGe among them. The channel's gap, which the barrier for electrons subtracts, is unchecked, as are the density, the permittivity and the bonds.", "properties": {}}, "caveats": ["By our own rule, a cell is partly crystallised if its cations' strongest Bragg peak is over half a perfect crystal's. Glassy ones have 0.15 to 0.4 of it, and some lie between.", "The hybrid's gaps of these glasses can miss those of real films by about 2 eV either way. Silica's is 9.9 eV against a measured 8.9 (Afanas'ev and Stesmans, 2000)."], "quench_ps": 15.0, "partly_crystallised": false, "density_g_cm3": 3.989, "optical_permittivity_zz": 2.948, "gap_ev": {"r2scan": 3.055, "hse06": 4.183, "dielectric_dependent_pbe0": 5.824, "dielectric_dependent_pbe0_with_vibrations": 5.616}, "cations": {"Al": {"anions_around": 4.56, "median_bond_angstrom": 1.802}, "Ga": {"anions_around": 4.48, "median_bond_angstrom": 1.89}}, "largest_force_left_ev_angstrom": 0.046, "structure_from_learned_potential": {"lattice_angstrom": [[11.483, 0.0, 0.0], [0.0, 11.483, 0.0], [0.0, 0.0, 11.483]], "sites_fractional": [["O", 0.6265, 0.1013, 0.8605], ["O", 0.8558, 0.3424, 0.5686], ["O", 0.0911, 0.4637, 0.4514], ["O", 0.275, 0.6126, 0.5908], ["Al", 0.4224, 0.5967, 0.6433], ["Ga", 0.2329, 0.0285, 0.22], ["Al", 0.3808, 0.9576, 0.412], ["Al", 0.9461, 0.4021, 0.2263], ["O", 0.4729, 0.7088, 0.1907], ["O", 0.7202, 0.172, 0.6089], ["Ga", 0.777, 0.661, 0.9035], ["Ga", 0.9686, 0.4652, 0.5677], ["Ga", 0.8952, 0.2, 0.1119], ["O", 0.6814, 0.7138, 0.5209], ["O", 0.0106, 0.5635, 0.6899], ["O", 0.005, 0.1315, 0.642], ["O", 0.9059, 0.6102, 0.5071], ["Al", 0.3713, 0.5858, 0.1815], ["Al", 0.1543, 0.864, 0.3903], ["Al", 0.3373, 0.96, 0.9832], ["O", 0.629, 0.3192, 0.7685], ["Ga", 0.423, 0.3342, 0.6219], ["Al", 0.6509, 0.2494, 0.9226], ["Al", 0.8074, 0.0568, 0.9205], ["O", 0.3866, 0.0182, 0.8542], ["Al", 0.6195, 0.5916, 0.4511], ["Ga", 0.8724, 0.1756, 0.5661], ["Al", 0.2874, 0.1864, 0.4031], ["O", 0.4676, 0.5959, 0.4768], ["O", 0.6965, 0.6132, 0.3159], ["O", 0.3153, 0.3233, 0.4983], ["O", 0.5207, 0.7141, 0.6694], ["O", 0.8587, 0.8102, 0.8816], ["Al", 0.8053, 0.8674, 0.7367], ["O", 0.514, 0.9006, 0.4475], ["Ga", 0.0352, 0.2517, 0.7506], ["O", 0.1388, 0.2067, 0.4622], ["O", 0.5503, 0.3015, 0.532], ["Al", 0.2122, 0.687, 0.7174], ["Ga", 0.3154, 0.5286, 0.9118], ["O", 0.0602, 0.194, 0.0938], ["O", 0.8191, 0.019, 0.7751], ["O", 0.4694, 0.4646, 0.6977], ["Al", 0.1655, 0.3471, 0.5167], ["Al", 0.9103, 0.919, 0.4664], ["Ga", 0.1086, 0.5554, 0.3155], ["Ga", 0.9462, 0.7075, 0.6347], ["O", 0.356, 0.6313, 0.7951], ["Ga", 0.2597, 0.2878, 0.8773], ["O", 0.0808, 0.7739, 0.0725], ["O", 0.1434, 0.652, 0.8623], ["O", 0.0922, 0.7767, 0.6686], ["O", 0.314, 0.8116, 0.9598], ["O", 0.7124, 0.652, 0.0481], ["O", 0.5352, 0.2329, 0.0197], ["O", 0.8764, 0.0698, 0.4412], ["O", 0.2791, 0.6017, 0.0547], ["O", 0.1074, 0.9318, 0.255], ["Ga", 0.6564, 0.0641, 0.708], ["O", 0.6923, 0.4019, 0.9491], ["Ga", 0.4492, 0.3505, 0.0674], ["Al", 0.1754, 0.2833, 0.1501], ["Ga", 0.4213, 0.7848, 0.8202], ["O", 0.6613, 0.1471, 0.3796], ["O", 0.8851, 0.2698, 0.282], ["O", 0.2364, 0.0242, 0.4151], ["O", 0.2225, 0.0399, 0.6534], ["Al", 0.581, 0.4522, 0.8403], ["O", 0.8882, 0.8178, 0.3502], ["O", 0.719, 0.9681, 0.01], ["O", 0.4441, 0.4557, 0.1809], ["O", 0.6739, 0.5059, 0.5729], ["O", 0.1039, 0.9315, 0.8807], ["O", 0.6657, 0.9083, 0.6722], ["Ga", 0.1619, 0.9109, 0.7351], ["O", 0.953, 0.357, 0.84], ["O", 0.4224, 0.1168, 0.4211], ["O", 0.2918, 0.8151, 0.4384], ["Ga", 0.6411, 0.6876, 0.1771], ["Al", 0.7984, 0.1479, 0.3279], ["O", 0.0606, 0.9352, 0.4905], ["O", 0.8962, 0.3687, 0.0882], ["Al", 0.6741, 0.6361, 0.6674], ["O", 0.9413, 0.5495, 0.2762], ["O", 0.349, 0.2489, 0.7441], ["O", 0.9438, 0.0276, 0.9915], ["O", 0.0917, 0.7249, 0.3254], ["Ga", 0.3234, 0.6597, 0.4395], ["Al", 0.7664, 0.9328, 0.1496], ["Al", 0.0129, 0.812, 0.2161], ["O", 0.8018, 0.7022, 0.721], ["Ga", 0.9706, 0.8616, 0.9805], ["Al", 0.8461, 0.4051, 0.9499], ["Al", 0.1966, 0.7204, 0.9918], ["Al", 0.4872, 0.8693, 0.1877], ["O", 0.105, 0.405, 0.2179], ["O", 0.8172, 0.0731, 0.196], ["O", 0.6533, 0.5828, 0.8118], ["Ga", 0.5802, 0.8304, 0.5646], ["Al", 0.1228, 0.0714, 0.5351], ["O", 0.1935, 0.4353, 0.8617], ["O", 0.2982, 0.8232, 0.7215], ["Ga", 0.6862, 0.3444, 0.6159], ["O", 0.8824, 0.8596, 0.6016], ["O", 0.2739, 0.5855, 0.3058], ["O", 0.9001, 0.5512, 0.9223], ["O", 0.6424, 0.8556, 0.2062], ["O", 0.0936, 0.3578, 0.6476], ["Al", 0.5572, 0.1529, 0.4857], ["Ga", 0.5726, 0.9702, 0.9424], ["O", 0.2283, 0.0332, 0.0583], ["O", 0.5588, 0.8296, 0.8742], ["O", 0.4503, 0.4453, 0.9291], ["Ga", 0.8519, 0.6582, 0.3651], ["O", 0.2854, 0.3018, 0.038], ["O", 0.4689, 0.9588, 0.0638], ["Ga", 0.0388, 0.5127, 0.8394], ["Ga", 0.0957, 0.0793, 0.9724], ["Ga", 0.3696, 0.0882, 0.7158], ["O", 0.8893, 0.8441, 0.1299], ["O", 0.3684, 0.9384, 0.2566], ["O", 0.2511, 0.1904, 0.251], ["O", 0.1394, 0.1824, 0.8541], ["O", 0.5073, 0.0863, 0.6306], ["O", 0.7999, 0.203, 0.9693]]}, "structure_after_r2scan": {"lattice_angstrom": [[11.354, -0.144, 0.019], [-0.144, 11.41, 0.057], [0.019, 0.057, 11.627]], "sites_fractional": [["O", 0.6264, 0.0995, 0.8607], ["O", 0.8573, 0.3419, 0.5687], ["O", 0.0932, 0.4638, 0.4494], ["O", 0.2711, 0.6143, 0.5922], ["Al", 0.4181, 0.5957, 0.6459], ["Ga", 0.2397, 0.0323, 0.2172], ["Al", 0.3868, 0.9623, 0.4122], ["Al", 0.9473, 0.4048, 0.2207], ["O", 0.4713, 0.7079, 0.1909], ["O", 0.7168, 0.1673, 0.6035], ["Ga", 0.7738, 0.6574, 0.9084], ["Ga", 0.9732, 0.4669, 0.5671], ["Ga", 0.8964, 0.2012, 0.1103], ["O", 0.681, 0.7165, 0.5229], ["O", 0.0149, 0.5649, 0.6882], ["O", 0.0039, 0.1308, 0.6381], ["O", 0.9093, 0.6111, 0.5059], ["Al", 0.369, 0.5829, 0.181], ["Al", 0.1584, 0.8671, 0.3894], ["Al", 0.3345, 0.9572, 0.9819], ["O", 0.6307, 0.3175, 0.7672], ["Ga", 0.4246, 0.3337, 0.6218], ["Al", 0.6476, 0.2467, 0.9235], ["Al", 0.8075, 0.0587, 0.9194], ["O", 0.385, 0.0167, 0.8543], ["Al", 0.6196, 0.5915, 0.456], ["Ga", 0.8715, 0.174, 0.5617], ["Al", 0.2907, 0.1879, 0.4028], ["O", 0.466, 0.5943, 0.481], ["O", 0.6945, 0.6128, 0.3203], ["O", 0.318, 0.3249, 0.4984], ["O", 0.5194, 0.7137, 0.6706], ["O", 0.8543, 0.8093, 0.884], ["Al", 0.8064, 0.8684, 0.7373], ["O", 0.5218, 0.9112, 0.4521], ["Ga", 0.0348, 0.2501, 0.7473], ["O", 0.1398, 0.2055, 0.4604], ["O", 0.5535, 0.3043, 0.534], ["Al", 0.2055, 0.685, 0.7181], ["Ga", 0.3145, 0.5263, 0.9143], ["O", 0.0622, 0.194, 0.0946], ["O", 0.8208, 0.0211, 0.7764], ["O", 0.4692, 0.4645, 0.6995], ["Al", 0.1666, 0.3467, 0.5142], ["Al", 0.9084, 0.9185, 0.4638], ["Ga", 0.1092, 0.5566, 0.3145], ["Ga", 0.9443, 0.7095, 0.6321], ["O", 0.3515, 0.6279, 0.795], ["Ga", 0.2603, 0.2888, 0.8763], ["O", 0.0789, 0.7708, 0.0741], ["O", 0.1379, 0.6512, 0.8638], ["O", 0.0892, 0.7801, 0.6715], ["O", 0.3109, 0.8081, 0.9595], ["O", 0.7133, 0.6505, 0.0543], ["O", 0.534, 0.2275, 0.0234], ["O", 0.8748, 0.0698, 0.4373], ["O", 0.276, 0.5971, 0.0551], ["O", 0.1128, 0.9333, 0.2541], ["Ga", 0.6543, 0.0632, 0.7095], ["O", 0.6884, 0.4001, 0.9474], ["Ga", 0.4501, 0.3473, 0.0667], ["Al", 0.1773, 0.2859, 0.1508], ["Ga", 0.4184, 0.7819, 0.8219], ["O", 0.6631, 0.1603, 0.3768], ["O", 0.8887, 0.2724, 0.2794], ["O", 0.2404, 0.0241, 0.4173], ["O", 0.2204, 0.0402, 0.6544], ["Al", 0.5788, 0.4496, 0.8369], ["O", 0.8881, 0.8172, 0.3492], ["O", 0.7186, 0.969, 0.0108], ["O", 0.4418, 0.4537, 0.1772], ["O", 0.6763, 0.5082, 0.577], ["O", 0.1035, 0.9315, 0.8842], ["O", 0.6632, 0.9066, 0.6782], ["Ga", 0.1615, 0.9114, 0.7399], ["O", 0.95, 0.354, 0.8345], ["O", 0.4274, 0.1224, 0.4212], ["O", 0.296, 0.8156, 0.4377], ["Ga", 0.6412, 0.6866, 0.1813], ["Al", 0.8, 0.1505, 0.3251], ["O", 0.0601, 0.934, 0.4863], ["O", 0.8993, 0.3699, 0.0838], ["Al", 0.673, 0.6382, 0.6697], ["O", 0.9405, 0.5494, 0.2754], ["O", 0.3494, 0.2488, 0.7451], ["O", 0.9427, 0.0292, 0.9909], ["O", 0.0938, 0.7259, 0.3243], ["Ga", 0.3231, 0.659, 0.4412], ["Al", 0.7675, 0.9343, 0.1482], ["Al", 0.0154, 0.813, 0.2155], ["O", 0.8043, 0.7031, 0.72], ["Ga", 0.9691, 0.8611, 0.9818], ["Al", 0.8438, 0.3975, 0.9465], ["Al", 0.1919, 0.7147, 0.9929], ["Al", 0.4869, 0.8689, 0.1865], ["O", 0.1075, 0.4088, 0.2147], ["O", 0.816, 0.0756, 0.1948], ["O", 0.6508, 0.5848, 0.814], ["Ga", 0.58, 0.8315, 0.5664], ["Al", 0.1232, 0.0696, 0.5351], ["O", 0.191, 0.4336, 0.8606], ["O", 0.2964, 0.8228, 0.7248], ["Ga", 0.6899, 0.3457, 0.6172], ["O", 0.8802, 0.8643, 0.6004], ["O", 0.276, 0.5852, 0.3068], ["O", 0.8956, 0.547, 0.9182], ["O", 0.6429, 0.8558, 0.2071], ["O", 0.0957, 0.3574, 0.6444], ["Al", 0.5636, 0.1558, 0.4876], ["Ga", 0.5722, 0.9657, 0.9428], ["O", 0.23, 0.0336, 0.0579], ["O", 0.5575, 0.8236, 0.8783], ["O", 0.448, 0.4398, 0.9268], ["Ga", 0.8538, 0.6564, 0.3651], ["O", 0.2844, 0.3003, 0.036], ["O", 0.4667, 0.955, 0.0624], ["Ga", 0.0353, 0.5111, 0.8374], ["Ga", 0.0969, 0.0811, 0.974], ["Ga", 0.3684, 0.0881, 0.7175], ["O", 0.8908, 0.8475, 0.1313], ["O", 0.3742, 0.943, 0.2585], ["O", 0.2547, 0.1942, 0.2513], ["O", 0.1369, 0.1824, 0.8529], ["O", 0.5051, 0.0865, 0.6321], ["O", 0.8001, 0.2061, 0.9673]]}, "run_times": ["r²SCAN and HSE06 on the channel's crystal in our DFT code (8 atoms): 44 s on 16 vCPUs (Intel Xeon).", "melt, quench and vibrations of the glass with PET-MAD, 6 runs (125 atoms): 2,563 to 3,198 s each on 4 vCPUs (AMD EPYC).", "r²SCAN relaxation of the glass in our DFT code, 6 runs (125 atoms): 83 to 258 s each on 16 vCPUs (AMD EPYC).", "levels of the glass in our DFT code, once with HSE06 and twice with dielectric-dependent PBE0, 6 runs (125 atoms): 264 to 330 s each on 16 vCPUs (AMD EPYC).", "melt and quench of the insulator on the channel with PET-MAD, 10 runs (254 atoms): 1,251 to 1,963 s each on 16 vCPUs (AMD EPYC).", "r²SCAN relaxation of the stack in our DFT code, 10 runs (254 atoms): 256 to 722 s each on 16 vCPUs (AMD EPYC, Intel Xeon)."]}